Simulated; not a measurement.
{"formula": "LaGeI", "space_group": "P-3m1", "property": "one free layer's structure and bands, and the energy to peel it off the crystal", "method": {"name": "r²SCAN+rVV10", "program": "dft", "known_error": "In our tests its exfoliation energies lay within the wide scatter of measurements for three crystals and 35% under the one measurement for a fourth, and of gapless layers only graphene has been compared, whose work function it put 0.3 eV too low."}, "notes": ["The layer's values leave out spin–orbit coupling.", "The shortest contact between the crystal's layers is I–I.", "The layer was relaxed with about 14 Å of vacuum between its images, keeping its symmetry, and wasn't tested for distortions or unstable vibrations. Its cell is converged to about 0.3% by its stress, with any steps made between relaxations in fixed cells.", "The space group and the ground state are the bulk crystal's, as are the sizes of the errors in the later notes, though their warnings about the method hold for the layer too."], "structure": {"free_layer": {"layer_group_in_its_standard_setting": "p-3m1", "cell": {"a": 4.39, "b": 4.39, "gamma": 120.0}, "columns": ["element", "x", "y", "height_Å"], "atoms": [["La", 0.0, 0.0, -2.04], ["La", 0.0, 0.0, 2.04], ["Ge", 0.3333, 0.6667, -0.123], ["Ge", 0.6667, 0.3333, 0.123], ["I", 0.6667, 0.3333, -4.149], ["I", 0.3333, 0.6667, 4.149]], "relaxed_in": "r²SCAN+rVV10"}, "bulk_crystal": {"cell": {"a": 4.39, "c": 11.65}, "sites": [["La", "2c", 0, 0, 0.1751], ["Ge", "2d", "1/3", "2/3", 0.0103], ["I", "2d", "1/3", "2/3", 0.6444]], "relaxed_in": "r²SCAN+rVV10", "starting_structure": "a calculated one from the Materials Project"}}, "values": {"exfoliation_energy_meV_per_Å2": 13.8, "exfoliation_energy_meV_per_atom": 38, "layer_band_gap_eV": 0.0, "layer_states_at_fermi_level_per_eV_per_atom": 0.38, "layer_work_function_eV": 4.18, "layer_magnetic_order": "none", "layer_thickness_between_outermost_nuclei_Å": 8.3, "layer_strain_when_freed_percent": 0.0, "layer_spacing_in_the_crystal_Å": 11.65, "shortest_contact_between_layers_Å": 4.21}, "ground_state": {"method": "r²SCAN+rVV10", "program": "dft", "energy_above_hull_meV_per_atom": 9, "magnetic_order": "none"}, "run_times": {"this_property": ["r²SCAN+rVV10 single point, 4 runs (6 atoms, 1,014 k-points): 9 to 33 s each on 16 vCPUs (AMD EPYC), summing to 80 s.", "r²SCAN+rVV10 single point, 4 runs (6 atoms, 169 k-points, cell with vacuum): from 13 s to 33 s (spin-polarised) on 4 vCPUs (AMD EPYC), summing to 91 s.", "r²SCAN+rVV10 relaxation in a fixed cell (6 atoms, 169 k-points, cell with vacuum, 4 steps): 7 s on 16 vCPUs (AMD EPYC).", "r²SCAN+rVV10 single point with band energies (6 atoms, 169 k-points, bands at 77 k-points, cell with vacuum): 9 s on 16 vCPUs (AMD EPYC).", "Together these used 32 vCPU-minutes."]}}